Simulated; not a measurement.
{"formula": "Ca2IrAu", "space_group": "P4/mmm", "property": "Mössbauer parameters", "of": {"nucleus": "193Ir"}, "method": {"name": "r²SCAN", "program": "dft", "known_error": "These runs use's own PAW data, which differ from the ground state's."}, "notes": ["Spin–orbit coupling is left out, which can move the gradients at and beside Ir and Au. In our tests it moved some heavy elements' by next to nothing, and Bi's in Bi₂Se₃ by over half."], "structure": {"cell": {"a": 3.408, "c": 7.367}, "sites": [["Ca", "2g", 0, 0, 0.2286], ["Ir", "1c", 0.5, 0.5, 0], ["Au", "1d", 0.5, 0.5, 0.5]], "relaxed_in": "r²SCAN", "starting_structure": "a calculated one from the Alexandria database"}, "values": {"sites": {"Ir": {"isomer_shift_mm_per_s": 1.2, "quadrupole_splitting_mm_per_s": 2.1, "Vzz_1e21_V_per_m2": 13.6, "asymmetry": 0, "Vzz_axis": "along c"}}}, "ground_state": {"method": "r²SCAN", "program": "dft", "energy_above_hull_meV_per_atom": 142, "magnetic_order": "none"}, "notes_on_the_results": {"notes": ["The parameters are for atoms at rest. Velocities are for the γ ray of 73 keV. The splitting has the sign of eQVzz, for the ground level's tabulated quadrupole moment Q of +751 mb (Stone, IAEA, INDC(NDS)-0833, 2021).", "By Löwdin's projections in the DFT code, Ir's d orbitals hold 8.30 electrons, and dxy + dx²−y² − (dxz + dyz)/2 − dz² is −0.12, with z along the axis of Vzz. These counts move charge from anions to cations, so they compare only between sites with like neighbours, and to about 0.03 electron. A positive imbalance makes Vzz more positive, but uneven p orbitals, which aren't counted, often outweigh it.", "The isomer shift is against Ir metal, from the density at the nucleus by a straight line that is fitted to the measured shifts of 7 sites. So few sites make the known error itself unsure, and five of them are complex ions, which we calculated in salts of our own choice."]}, "run_times": {"this_property": ["r²SCAN single point with electric field gradients (4 atoms, 11,520 k-points): 2.2 min on 4 vCPUs (Intel Xeon).", "r²SCAN single point with electric field gradients on a coarser k-mesh as a check (4 atoms, 4,536 k-points): 28 s on 4 vCPUs (Intel Xeon).", "r²SCAN single point (4 atoms, 2,352 k-points): 36 s on 4 vCPUs (Intel Xeon).", "Together these used 13 vCPU-minutes."]}}